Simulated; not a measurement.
{"material": "amorphous Ga₂O₃ on monolayer MoS₂", "family": "amorphous insulators on monolayer channels", "design": {"channel": "MoS2", "host": "Ga", "guest": null, "share": 0.1, "nitrogen": 0}, "what": "one periodic stack of amorphous Ga₂O₃ and monolayer MoS₂, with two interfaces", "formula": "Ga54Mo12H8O85S24", "method": "A stack is periodic, with one perfect trigonal prismatic sheet of 12 formula units between the two faces of a film of the insulator. The film was melted and quenched alone by the learned potential PET-MAD, with every mass set to 25 u, and four hydrogens on each face, which extra anions balance (two H₂O in an oxide). Restraints kept it within 21 Å, the anions apart, and each hydrogen on an anion near its face. That potential, with D3's dispersion, laid the sheet on the film and set the stack's height. Then r²SCAN+rVV10 relaxed its atoms for up to about eight steps at Γ, and r²SCAN at one other k-point lined up the sheet and the film's middle by the potentials at their atoms. The insulator's edges are medians over 6 cells of the glass alone, which PET-MAD quenched and r²SCAN relaxed. They are from PBE0 with 1/ε∞ of exact exchange, in one snapshot of PET-MAD's zero-point and 300 K vibrations. The sheet is cut from the 2H crystal, as r²SCAN+rVV10 relaxes that. Its edges are the free sheet's in HSE06, each moved as spin–orbit coupling moves r²SCAN's. The code is our DFT code, but for the crystal, the spin–orbit shifts and the glass's ε∞, which are VASP's.", "check_against_measurements": {"summary": "This method failed its check, against 20 barriers for holes by photoemission on MoS₂ and WS₂ of one or more layers. A change of insulator was 1.31 eV off (root mean square), where 0.5 was allowed and predicting no change gives 1.28. The values were 1.0 eV off, and the worst, one each of TiO₂ and ZnO, 2.5 eV. Three changes of channel on silica were 0.95 eV off, against 0.57. Six conduction edges by internal photoemission were from 0.4 eV too low to 1.4 eV too high. These figures are from before hydrogen was tethered to the anions in the melt. The channel's gap, which the barrier for electrons subtracts, is unchecked, as are the density, the permittivity and the bonds.", "properties": {}}, "caveats": ["The barriers rest on the dipoles of the film's faces, which the potential and the assumed amount of hydrogen set, and the standard errors leave that out. The potential feels no long-range field, and nothing keeps a film unpolarised. So a stack's barriers are for the film's middle, between faces whose own can differ by 2 eV. An insulator that is grown on a sheet may meet it quite differently, and its screening of the sheet's gap isn't included.", "A stack has a gap if r²SCAN gives it over 0.3 eV at its one k-point. The others are averaged in, and the mean is unsound if they are the majority.", "By our own rule, a cell is partly crystallised if its cations' strongest Bragg peak is over half a perfect crystal's. Glassy ones have 0.15 to 0.4 of it, and some lie between.", "The hybrid's gaps of these glasses can miss those of real films by about 2 eV either way. Silica's is 9.9 eV against a measured 8.9 (Afanas'ev and Stesmans, 2000).", "The quick quench leaves defects in some films, such as molecules of water, or silicon with under four anions."], "this_stack": {"electron_barrier_ev": -0.359, "hole_barrier_ev": 2.957, "r2scan_gap_at_one_k_point_ev": 1.414}, "mean_of_all_stacks": {"electron_barrier_ev": 0.221, "hole_barrier_ev": 2.376, "percent_with_a_gap": 100.0}, "partly_crystallised": false, "strongest_bragg_peak_of_the_cations": 0.213, "closest_pair_across_without_hydrogen": {"atoms": "S–O", "angstrom": 2.92}, "hydrogens_on_no_anion": 0, "oxygens_with_two_or_more_hydrogens": 0, "quench_ps": 15.0, "structure_from_learned_potential": {"lattice_angstrom": [[11.0, 0.0, 0.0], [-5.5, 9.526, 0.0], [0.0, 0.0, 26.174]], "sites_fractional": [["Mo", 0.1673, 0.6777, 0.0697], ["S", 0.8364, 0.3459, 0.0093], ["S", 0.834, 0.3447, 0.1286], ["Mo", 0.3332, 0.0109, 0.068], ["S", 0.0013, 0.6786, 0.0102], ["S", 0.0003, 0.6784, 0.1289], ["Mo", 0.1682, 0.1792, 0.0687], ["S", 0.834, 0.8464, 0.0116], ["S", 0.8361, 0.846, 0.1301], ["Mo", 0.3344, 0.5109, 0.0701], ["S", 0.9998, 0.1777, 0.0103], ["S", 0.0031, 0.1797, 0.1291], ["Mo", 0.5018, 0.8449, 0.0703], ["S", 0.1682, 0.5114, 0.0104], ["S", 0.1668, 0.5111, 0.1292], ["Mo", 0.5016, 0.3468, 0.068], ["S", 0.1663, 0.0116, 0.0091], ["S", 0.1692, 0.0143, 0.1279], ["Mo", 0.6689, 0.678, 0.0708], ["S", 0.3344, 0.3467, 0.0094], ["S", 0.3352, 0.3438, 0.1284], ["Mo", 0.8351, 0.0121, 0.0705], ["S", 0.5026, 0.6784, 0.0119], ["S", 0.5012, 0.6779, 0.1302], ["Mo", 0.6701, 0.1788, 0.0682], ["S", 0.3351, 0.843, 0.0101], ["S", 0.3339, 0.8463, 0.1286], ["Mo", 0.8341, 0.5108, 0.0691], ["S", 0.5021, 0.1787, 0.0087], ["S", 0.5018, 0.179, 0.1252], ["Mo", 0.0013, 0.8458, 0.0697], ["S", 0.6694, 0.5143, 0.0097], ["S", 0.6671, 0.5088, 0.1287], ["Mo", 0.0008, 0.3447, 0.0696], ["S", 0.6685, 0.0096, 0.0103], ["S", 0.6682, 0.0136, 0.1292], ["Ga", 0.1952, 0.6594, 0.8119], ["O", 0.22, 0.1516, 0.307], ["O", 0.5132, 0.622, 0.4367], ["O", 0.4257, 0.6593, 0.2879], ["O", 0.6159, 0.56, 0.3454], ["Ga", 0.7087, 0.7767, 0.7488], ["Ga", 0.4377, 0.6174, 0.6741], ["Ga", 0.9647, 0.3015, 0.6207], ["Ga", 0.5459, 0.4676, 0.783], ["Ga", 0.4404, 0.8628, 0.7396], ["Ga", 0.0543, 0.0534, 0.6076], ["O", 0.4786, 0.1675, 0.2389], ["O", 0.8698, 0.7994, 0.7892], ["Ga", 0.7425, 0.8606, 0.6376], ["O", 0.1847, 0.9077, 0.2286], ["O", 0.3978, 0.2775, 0.4063], ["O", 0.6833, 0.5137, 0.8331], ["Ga", 0.6504, 0.0873, 0.6523], ["O", 0.2656, 0.8271, 0.7118], ["O", 0.9668, 0.4965, 0.4538], ["Ga", 0.6692, 0.6807, 0.4011], ["O", 0.2334, 0.1854, 0.5857], ["O", 0.7088, 0.3541, 0.6944], ["O", 0.6809, 0.2666, 0.8843], ["O", 0.1049, 0.3787, 0.2867], ["Ga", 0.589, 0.6086, 0.2792], ["O", 0.7459, 0.4597, 0.5341], ["O", 0.0865, 0.7329, 0.8204], ["Ga", 0.9722, 0.4428, 0.3077], ["O", 0.3471, 0.8287, 0.5697], ["O", 0.975, 0.6504, 0.7142], ["O", 0.2332, 0.5564, 0.8581], ["O", 0.493, 0.3796, 0.6093], ["O", 0.798, 0.5911, 0.6238], ["O", 0.9676, 0.2687, 0.4859], ["O", 0.5972, 0.6738, 0.6351], ["Ga", 0.8917, 0.6515, 0.2753], ["O", 0.1855, 0.5508, 0.7544], ["O", 0.0893, 0.9472, 0.4185], ["O", 0.085, 0.657, 0.5817], ["Ga", 0.9652, 0.0083, 0.4246], ["O", 0.49, 0.2257, 0.5097], ["O", 0.3902, 0.4842, 0.7948], ["Ga", 0.6519, 0.259, 0.5526], ["Ga", 0.103, 0.228, 0.3249], ["O", 0.0101, 0.586, 0.2507], ["Ga", 0.5341, 0.8385, 0.3168], ["O", 0.8312, 0.9175, 0.7024], ["O", 0.1432, 0.9287, 0.6283], ["Ga", 0.3991, 0.301, 0.3307], ["Ga", 0.7861, 0.5497, 0.6927], ["O", 0.1157, 0.4219, 0.5772], ["O", 0.8454, 0.3566, 0.7862], ["Ga", 0.8645, 0.2964, 0.4334], ["Ga", 0.3304, 0.8852, 0.3878], ["Ga", 0.6246, 0.5513, 0.5919], ["Ga", 0.5093, 0.2183, 0.4377], ["O", 0.4716, 0.8303, 0.3841], ["O", 0.2906, 0.641, 0.6517], ["Ga", 0.1628, 0.3895, 0.5121], ["O", 0.2128, 0.472, 0.4463], ["O", 0.0069, 0.4402, 0.6743], ["O", 0.0768, 0.1848, 0.3971], ["O", 0.8287, 0.3374, 0.5916], ["Ga", 0.2643, 0.5257, 0.317], ["Ga", 0.5362, 0.9561, 0.5567], ["O", 0.1609, 0.5934, 0.3498], ["Ga", 0.2453, 0.6213, 0.5825], ["Ga", 0.8621, 0.3293, 0.7205], ["Ga", 0.7081, 0.3535, 0.8245], ["O", 0.1092, 0.9639, 0.7393], ["O", 0.9796, 0.8407, 0.2999], ["Ga", 0.7656, 0.704, 0.8463], ["Ga", 0.3264, 0.2833, 0.6462], ["Ga", 0.8559, 0.1152, 0.5234], ["O", 0.3929, 0.788, 0.8047], ["O", 0.5656, 0.2875, 0.3345], ["O", 0.2937, 0.394, 0.3525], ["O", 0.4789, 0.6554, 0.9032], ["Ga", 0.8311, 0.5386, 0.4727], ["Ga", 0.2246, 0.399, 0.7531], ["O", 0.2054, 0.7643, 0.4378], ["O", 0.834, 0.7551, 0.9089], ["O", 0.6593, 0.5861, 0.7282], ["Ga", 0.1362, 0.5737, 0.4191], ["O", 0.8694, 0.5331, 0.3305], ["O", 0.2391, 0.2751, 0.4914], ["Ga", 0.2563, 0.3278, 0.4218], ["O", 0.3691, 0.1622, 0.6868], ["O", 0.933, 0.3241, 0.3678], ["Ga", 0.8014, 0.1502, 0.3359], ["Ga", 0.1092, 0.8472, 0.4666], ["O", 0.6861, 0.1186, 0.5195], ["O", 0.4569, 0.0318, 0.432], ["Ga", 0.1781, 0.9667, 0.2932], ["Ga", 0.5844, 0.9638, 0.4357], ["O", 0.7357, 0.6185, 0.2421], ["O", 0.8304, 0.1809, 0.6769], ["Ga", 0.4397, 0.6535, 0.8357], ["O", 0.2038, 0.9693, 0.5216], ["O", 0.1116, 0.158, 0.6666], ["Ga", 0.7072, 0.4544, 0.3672], ["O", 0.6784, 0.8095, 0.2928], ["O", 0.5353, 0.2919, 0.7818], ["Ga", 0.3083, 0.1746, 0.5257], ["Ga", 0.8556, 0.8977, 0.3178], ["O", 0.5539, 0.8622, 0.4971], ["O", 0.9412, 0.1391, 0.5861], ["O", 0.5477, 0.1135, 0.6011], ["Ga", 0.1394, 0.6213, 0.696], ["O", 0.8789, 0.9716, 0.4911], ["Ga", 0.5023, 0.6724, 0.4998], ["O", 0.7036, 0.334, 0.4284], ["Ga", 0.196, 0.8565, 0.5763], ["O", 0.3378, 0.4271, 0.6922], ["Ga", 0.0188, 0.7834, 0.7675], ["O", 0.6295, 0.7375, 0.8144], ["O", 0.7548, 0.0975, 0.4107], ["O", 0.4441, 0.4146, 0.2678], ["Ga", 0.5353, 0.2175, 0.7196], ["O", 0.9433, 0.7285, 0.5038], ["O", 0.6401, 0.9394, 0.6138], ["O", 0.0736, 0.2279, 0.7646], ["O", 0.3032, 0.9398, 0.3285], ["O", 0.769, 0.5952, 0.4204], ["O", 0.9181, 0.0851, 0.3102], ["O", 0.3471, 0.5723, 0.5385], ["O", 0.6577, 0.6698, 0.5348], ["O", 0.8872, 0.8808, 0.5942], ["O", 0.806, 0.8688, 0.3878], ["O", 0.5368, 0.7718, 0.718], ["O", 0.6138, 0.0309, 0.31], ["O", 0.5485, 0.0514, 0.7154], ["Ga", 0.6095, 0.1922, 0.2851], ["O", 0.8021, 0.2762, 0.283], ["Ga", 0.8956, 0.5268, 0.5839], ["Ga", 0.0215, 0.0726, 0.7258], ["Ga", 0.2324, 0.9723, 0.6898], ["Ga", 0.8424, 0.8111, 0.5277], ["H", 0.5054, 0.1636, 0.2041], ["H", 0.4711, 0.3679, 0.2425], ["H", 0.1018, 0.6604, 0.2403], ["H", 0.2829, 0.9574, 0.2197], ["H", 0.9327, 0.8229, 0.9076], ["H", 0.2412, 0.5818, 0.8938], ["H", 0.5708, 0.7311, 0.9119], ["H", 0.636, 0.2994, 0.9076]]}, "structure_after_r2scan": {"lattice_angstrom": [[11.0, 0.0, 0.0], [-5.5, 9.526, 0.0], [0.0, 0.0, 26.174]], "sites_fractional": [["Mo", 0.1691, 0.7683, 0.0725], ["S", 0.837, 0.4355, 0.0127], ["S", 0.835, 0.4344, 0.1324], ["Mo", 0.336, 0.1015, 0.0721], ["S", 0.0024, 0.7684, 0.0131], ["S", 0.0016, 0.7666, 0.1325], ["Mo", 0.1695, 0.2685, 0.073], ["S", 0.8372, 0.9357, 0.0135], ["S", 0.8362, 0.9345, 0.1328], ["Mo", 0.3364, 0.6021, 0.0727], ["S", 0.003, 0.2686, 0.0133], ["S", 0.0031, 0.2687, 0.133], ["Mo", 0.5041, 0.9357, 0.0721], ["S", 0.1694, 0.6014, 0.013], ["S", 0.1697, 0.6024, 0.1325], ["Mo", 0.5024, 0.436, 0.072], ["S", 0.1686, 0.1016, 0.0131], ["S", 0.1705, 0.1019, 0.1324], ["Mo", 0.6697, 0.7682, 0.0725], ["S", 0.3349, 0.4351, 0.0128], ["S", 0.3366, 0.4357, 0.1325], ["Mo", 0.8369, 0.1022, 0.073], ["S", 0.5032, 0.7685, 0.013], ["S", 0.5036, 0.7692, 0.1323], ["Mo", 0.6704, 0.2684, 0.072], ["S", 0.3362, 0.9347, 0.0125], ["S", 0.3379, 0.9352, 0.1308], ["Mo", 0.8353, 0.6012, 0.0725], ["S", 0.5032, 0.2688, 0.0123], ["S", 0.5034, 0.2697, 0.131], ["Mo", 0.0032, 0.9347, 0.0732], ["S", 0.6689, 0.6013, 0.0127], ["S", 0.6684, 0.6015, 0.1318], ["Mo", 0.0026, 0.4349, 0.073], ["S", 0.6712, 0.1019, 0.0126], ["S", 0.6698, 0.1021, 0.1323], ["Ga", 0.1953, 0.6369, 0.811], ["O", 0.2238, 0.1314, 0.3085], ["O", 0.5128, 0.5953, 0.4362], ["O", 0.4271, 0.6374, 0.2873], ["O", 0.6129, 0.5336, 0.3448], ["Ga", 0.7082, 0.754, 0.7476], ["Ga", 0.4379, 0.5947, 0.6731], ["Ga", 0.9647, 0.2794, 0.6197], ["Ga", 0.5484, 0.4502, 0.7832], ["Ga", 0.4409, 0.8402, 0.7391], ["Ga", 0.0539, 0.0305, 0.6064], ["O", 0.4718, 0.1192, 0.2376], ["O", 0.8703, 0.7806, 0.7889], ["Ga", 0.7424, 0.838, 0.6364], ["O", 0.1851, 0.9176, 0.2245], ["O", 0.4003, 0.2555, 0.4059], ["O", 0.6886, 0.4971, 0.8326], ["Ga", 0.6497, 0.0648, 0.6518], ["O", 0.2665, 0.8052, 0.711], ["O", 0.9678, 0.4738, 0.4529], ["Ga", 0.6689, 0.6562, 0.4], ["O", 0.2332, 0.1615, 0.5848], ["O", 0.7088, 0.3317, 0.6929], ["O", 0.683, 0.2449, 0.8827], ["O", 0.1063, 0.3553, 0.2867], ["Ga", 0.5914, 0.5871, 0.2786], ["O", 0.7471, 0.4369, 0.5328], ["O", 0.0855, 0.7089, 0.8187], ["Ga", 0.9716, 0.4169, 0.3072], ["O", 0.3482, 0.8067, 0.5696], ["O", 0.9742, 0.6287, 0.7132], ["O", 0.2326, 0.5328, 0.8568], ["O", 0.4913, 0.3572, 0.6079], ["O", 0.7973, 0.5675, 0.6227], ["O", 0.968, 0.2469, 0.486], ["O", 0.5972, 0.6513, 0.6339], ["Ga", 0.8967, 0.6293, 0.2751], ["O", 0.1849, 0.5277, 0.7533], ["O", 0.0911, 0.9284, 0.4183], ["O", 0.0853, 0.6345, 0.5804], ["Ga", 0.9651, 0.9874, 0.4235], ["O", 0.4909, 0.202, 0.509], ["O", 0.3888, 0.4604, 0.7943], ["Ga", 0.6527, 0.2363, 0.5517], ["Ga", 0.1053, 0.2059, 0.325], ["O", 0.0033, 0.553, 0.2495], ["Ga", 0.536, 0.8152, 0.3163], ["O", 0.8308, 0.8952, 0.7012], ["O", 0.1432, 0.9049, 0.6277], ["Ga", 0.4029, 0.2813, 0.3303], ["Ga", 0.786, 0.5273, 0.6917], ["O", 0.1163, 0.3997, 0.5767], ["O", 0.8472, 0.3393, 0.7848], ["Ga", 0.8655, 0.273, 0.4327], ["Ga", 0.3317, 0.8622, 0.3861], ["Ga", 0.6245, 0.5287, 0.5908], ["Ga", 0.5108, 0.1953, 0.437], ["O", 0.4724, 0.8065, 0.3837], ["O", 0.2901, 0.6177, 0.651], ["Ga", 0.1631, 0.3669, 0.5115], ["O", 0.2144, 0.4509, 0.4463], ["O", 0.0061, 0.4193, 0.6729], ["O", 0.0789, 0.1649, 0.3973], ["O", 0.8293, 0.3152, 0.5905], ["Ga", 0.2661, 0.5038, 0.3162], ["Ga", 0.5368, 0.9336, 0.5559], ["O", 0.1617, 0.5698, 0.3492], ["Ga", 0.2461, 0.5991, 0.5817], ["Ga", 0.8631, 0.3083, 0.7194], ["Ga", 0.7104, 0.3354, 0.8239], ["O", 0.1087, 0.9414, 0.7381], ["O", 0.9839, 0.8167, 0.3007], ["Ga", 0.7664, 0.6868, 0.8464], ["Ga", 0.3256, 0.2599, 0.6453], ["Ga", 0.8562, 0.0921, 0.5226], ["O", 0.3927, 0.7639, 0.8038], ["O", 0.5672, 0.2647, 0.3323], ["O", 0.2971, 0.374, 0.3524], ["O", 0.478, 0.6282, 0.9034], ["Ga", 0.8327, 0.5165, 0.4713], ["Ga", 0.2253, 0.3772, 0.7522], ["O", 0.206, 0.7425, 0.4365], ["O", 0.8056, 0.7436, 0.9106], ["O", 0.6603, 0.5644, 0.7271], ["Ga", 0.1376, 0.5517, 0.4183], ["O", 0.8728, 0.5106, 0.3306], ["O", 0.2421, 0.2548, 0.4911], ["Ga", 0.2599, 0.308, 0.4214], ["O", 0.3695, 0.1401, 0.6864], ["O", 0.9334, 0.2996, 0.3672], ["Ga", 0.8022, 0.1257, 0.3356], ["Ga", 0.111, 0.826, 0.4653], ["O", 0.6866, 0.096, 0.5191], ["O", 0.4584, 0.009, 0.4304], ["Ga", 0.1809, 0.9471, 0.2921], ["Ga", 0.5847, 0.9402, 0.4348], ["O", 0.7389, 0.5952, 0.2433], ["O", 0.8299, 0.1591, 0.6762], ["Ga", 0.4389, 0.6302, 0.8365], ["O", 0.2055, 0.9468, 0.5207], ["O", 0.1119, 0.1342, 0.6655], ["Ga", 0.7084, 0.4302, 0.3657], ["O", 0.6809, 0.7865, 0.2931], ["O", 0.5388, 0.2746, 0.7809], ["Ga", 0.3094, 0.1523, 0.5249], ["Ga", 0.8589, 0.8739, 0.317], ["O", 0.5534, 0.8388, 0.4964], ["O", 0.9411, 0.1165, 0.5855], ["O", 0.5481, 0.0915, 0.6005], ["Ga", 0.1395, 0.5992, 0.6952], ["O", 0.8788, 0.9491, 0.4905], ["Ga", 0.5022, 0.6491, 0.4988], ["O", 0.7044, 0.3096, 0.4273], ["Ga", 0.1966, 0.8339, 0.5754], ["O", 0.3375, 0.4045, 0.6911], ["Ga", 0.0172, 0.7614, 0.7667], ["O", 0.6253, 0.7084, 0.812], ["O", 0.7568, 0.0731, 0.4111], ["O", 0.444, 0.3947, 0.2669], ["Ga", 0.536, 0.1968, 0.7192], ["O", 0.9442, 0.7066, 0.5024], ["O", 0.6406, 0.9175, 0.6131], ["O", 0.0715, 0.2072, 0.7621], ["O", 0.303, 0.9125, 0.3261], ["O", 0.7677, 0.5703, 0.4193], ["O", 0.9205, 0.0613, 0.311], ["O", 0.3489, 0.5503, 0.5384], ["O", 0.6582, 0.6472, 0.5338], ["O", 0.887, 0.858, 0.5931], ["O", 0.8072, 0.8443, 0.3872], ["O", 0.5364, 0.7492, 0.7168], ["O", 0.6147, 0.0071, 0.3108], ["O", 0.5481, 0.0293, 0.715], ["Ga", 0.6094, 0.1653, 0.2831], ["O", 0.8021, 0.2508, 0.2826], ["Ga", 0.8961, 0.5046, 0.5827], ["Ga", 0.0206, 0.0497, 0.7246], ["Ga", 0.2329, 0.9499, 0.689], ["Ga", 0.8429, 0.7883, 0.5263], ["H", 0.5057, 0.174, 0.2064], ["H", 0.4542, 0.3499, 0.2367], ["H", 0.0873, 0.6091, 0.2297], ["H", 0.2845, 0.9789, 0.2184], ["H", 0.855, 0.8438, 0.9155], ["H", 0.2301, 0.5447, 0.8933], ["H", 0.5749, 0.6888, 0.913], ["H", 0.64, 0.2754, 0.9079]]}, "definitions": "The barrier for holes is the channel's valence edge less the insulator's, and that for electrons is the insulator's conduction edge less the channel's. By our own rule, the glass's valence edge passes over one filled level for every 20 anions, which in oxides usually puts it 0.2 to 0.7 eV under the highest, and with nitrogen can put it further. Its conduction edge passes over up to as many empty levels that are spread over fewer than ten atoms.", "run_times": ["r²SCAN and HSE06 on the channel in our DFT code, 2 runs (3 to 12 atoms): 8 to 30 s each on 16 vCPUs (AMD EPYC, Intel Xeon).", "melt, quench and vibrations of the glass with PET-MAD, 6 runs (125 atoms): 2,142 to 2,286 s each on 4 vCPUs (AMD EPYC).", "r²SCAN relaxation of the glass in our DFT code, 6 runs (125 atoms): 135 to 645 s each on 16 vCPUs (AMD EPYC, Intel Xeon).", "levels of the glass in our DFT code, once with HSE06 and twice with dielectric-dependent PBE0, 6 runs (125 atoms): 434 to 827 s each on 16 vCPUs (AMD EPYC).", "melt and quench of the film with PET-MAD, 16 runs (147 atoms): 1,385 to 2,966 s each on 4 vCPUs (AMD EPYC, Intel Xeon).", "relaxation of the sheet on the film with PET-MAD and D3, 16 runs (183 atoms): 419 to 687 s each on 4 vCPUs (AMD EPYC).", "r²SCAN+rVV10 relaxation of the stack in our DFT code, 15 runs (183 atoms): 72 to 253 s each on 16 vCPUs (AMD EPYC, Intel Xeon).", "r²SCAN+rVV10 relaxation of the stack in our DFT code, with no result as it stopped with an error, 2 runs: 187 to 217 s each on 16 vCPUs (AMD EPYC)."]}